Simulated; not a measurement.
{"formula": "Zn5TeSe4", "space_group": "I-4m2", "property": "point defect", "of": {"defect": "F on Te's site"}, "method": {"name": "r²SCAN supercell at one k-point, searched from several starting structures in PBEsol, corrected for its size, and set against HSE06's band edges", "program": "VASP 6.6.1, with our DFT code for the band edges and the permittivity, and pydefect 0.10.1 for the correction"}, "notes": ["Charges from +1 to −1 were calculated, in a supercell of 90 atoms whose images lie 12.2 Å apart. There, at one mean-value k-point, away from Γ, VASP relaxed nine defect structures with PBEsol, and then, with r²SCAN, the best at each charge that the defect held. A relaxation stops, often at its first step in the second functional, once it is predicted to gain under 4 meV more in the first or 8 meV in the second, and that gain is counted. One that runs out of steps may have up to 50 meV left. The size correction (after Kumagai and Oba) uses a static permittivity of 9.7 to 9.8 by axis.", "Only the nearest neighbours are listed, so longer bonds may be left out.", "The remaining notes are on the crystal's structure and ground state.", "The gap in r²SCAN is typically 20 to 30% too narrow, by our tests.", "With spin–orbit coupling a gap in r²SCAN is usually too narrow, so it needn't be nearer the real one than the gap without."], "values": {"host_band_gap_eV": 2.07, "stable_charges": [1, -1], "transition_levels": [{"charges": "+1/-1", "above_valence_band_eV": 1.4, "below_conduction_band_eV": 0.67}], "formation_energy_with_fermi_level_at_valence_band_top_eV": {"+1": -0.15, "0": 1.66, "-1": 2.66}, "formation_energy_with_fermi_level_in_mid_gap_eV": 0.88, "growth_for_these_energies": {"favours_the_defect": "most", "chemical_potentials_from_elements_at_0_K_eV": {"F": -3.89, "Te": -1.14}, "in_equilibrium_with": ["the phases into which the crystal would decompose, in its place", "elemental Zn", "solid ZnTe from the Materials Project", "solid ZnF₂ from the Materials Project"]}, "capture_of_a_carrier": {"charge_before": 0, "captures": "electron", "zero_phonon_line_eV": 1.07, "relaxation_energy_eV": 1.0, "mean_phonon_energy_meV": 14, "huang_rhys_factor": 70.3, "classical_barrier_to_nonradiative_capture_eV": 0.0, "emission_peak_if_radiative_eV": null, "emission_width_at_300_K_eV": null}}, "structure": {"cell": {"a": 4.078, "c": 28.681}, "sites": [["Zn", "2a", 0, 0, 0], ["Zn", "4e", 0, 0, 0.1937], ["Zn", "4e", 0, 0, 0.4033], ["Te", "2c", 0, 0.5, 0.25], ["Se", "4f", 0, 0.5, 0.0483], ["Se", "4f", 0, 0.5, 0.6451]], "relaxed_in": "r²SCAN", "starting_structure": "a calculated one from the Materials Project"}, "ground_state": {"method": "r²SCAN", "program": "our DFT code", "energy_above_hull_meV_per_atom": 15, "magnetic_order": "none"}, "notes_on_the_results": {"notes": ["Aligned by the mean electrostatic potential, HSE06's valence-band top lies 0.29 eV below r²SCAN's, and its conduction-band bottom 0.20 eV above r²SCAN's, whose gap is 1.58 eV with the supercell's settings. These values leave out spin–orbit coupling, which narrows the ground state's gap by 0.21 eV. Unless it is said below, a deep level stays put while those edges move, so its depth changes by that edge's shift.", "The level (+1/−1) takes more than one electron at once (negative U), and there the charge 0 lies 0.40 eV higher.", "At a charge of +1, it has 2 Zn at 1.99 Å, where Te had 4 Zn at 2.60 Å (of which 2 Zn are now 3.68 to 3.71 Å away), and lies 0.9 Å off the site. At a charge of −1, it has 2 Zn at 1.97 Å, where Te had 4 Zn at 2.60 Å (of which 2 Zn are now 3.06 Å away), and lies 1.2 Å off the site, and 2 Zn atoms have moved 0.8 Å towards the defect's site.", "These energies put the crystal 15 meV per atom above its competing phases of other formulas, which is within the functional's error, so it is taken as level with them, which narrows the chemical potentials' range or fixes them.", "At a charge of 0 the defect can capture an electron from the conduction-band bottom, which frees 1.07 eV. The atoms then move, by 5.5 amu^½ Å in mass-weighted distance, and give 1.00 eV to phonons, so the emission peaks at 0.06 eV. Of that relaxation, 0.06 eV is the correction for the cell's size, mostly for the ions' polarisation beyond it. The motion and its forces are only those within the cell. By the forces that set off that motion, the phonons' mean energy is 14 meV, and so the Huang–Rhys factor is 70. That makes the band 0.28 eV wide at half its height in the cold, and 0.54 eV at 300 K. The two states' parabolas cross 0.00 eV up, which is the classical barrier to capture without light. Any error in HSE06's gap passes into these energies. This capture is at the level (0/−1), 1.00 eV above the valence-band top and 1.07 eV below the conduction-band bottom. That isn't among the levels above, since the state at a charge of 0 misses being stable by 0.40 eV where it comes nearest. In that state, with one unpaired electron and 48% of the atoms' spin on two Zn, it has 2 Zn at 1.99 Å, where Te had 4 Zn at 2.60 Å (of which 2 Zn are now 3.08 to 3.17 Å away), and lies 1.0 Å off the site. Stiff modes rule the phonons' mean energy, so the Huang–Rhys factor is a lower bound. By these energies so much of what the capture frees goes to phonons that it would hardly give light, so its peak and width are only for information. In our tests in GaN, this method's emission peaks were 0.15 to 0.9 eV too low.", "F₂ is taken as no richer than at 1000 K and 1 bar, and all else is at 0 K. With the Fermi level less than 0.15 eV above the valence-band top its energy is below zero, so it would form until it had pushed the Fermi level back."], "on_the_method": {"known_error": "Twenty donors' levels were 0.15 eV from measured ones on average, but the seven deeper than 0.1 eV were 0.4 off and the worst 1.4; formation energies were 0.5 eV off for Schottky and Frenkel pairs, nearly all in halides, and a like calculation of neutral oxygen vacancies was 0.8 eV off."}}, "run_times": {"this_property": ["Our DFT code, r²SCAN single point (10 atoms, 49 k-points): 7 s on 4 vCPUs (Intel Xeon 6975P-C).", "Our DFT code, HSE06 single point (10 atoms, 49 k-points): 40 s on 16 vCPUs (Intel Xeon).", "Our DFT code, r²SCAN single point with band energies (10 atoms, 81 k-points, bands at 4 k-points): 9 s on 4 vCPUs (Intel Xeon 6975P-C).", "Our DFT code, r²SCAN DFPT Γ-point phonons, permittivity and Born charges with their ground state (10 atoms, 81 k-points, 392-point k-mesh for the density and further k-points of its own for the field's response): 68 s on 16 vCPUs (AMD EPYC).", "pydefect, finite-size charge corrections, 9 runs: 2 to 3 s each on 4 vCPUs, summing to 20 s.", "Its runs, timed or not, include those on the perfect crystal, and any on an element, but not those behind its hull of competing phases."]}}